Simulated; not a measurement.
{"property": "hyperfine couplings of a paramagnetic defect, as ESR and ENDOR would see them", "host": "rock-salt MgO", "formula": "MgO", "defect": "Li on a site of Mg", "symbol": "Li_Mg", "charge": 0, "spin_S": "1/2", "method": "Every coupling is calculated by DFT, and not measured, in the plane-wave PAW program VASP 6.6.1 (a patched build), with the tensors as in Szász, Hornos, Marsman and Gali (Phys. Rev. B 88, 075202). Each is under its method's name: the screened hybrid HSE06; DD-PBE0, an unscreened hybrid with a share of 1/ε∞ = 0.333 of exact exchange (with ε∞ from r²SCAN in our DFT code); the meta-GGA r²SCAN; or the GGA PBEsol. With less exact exchange a trapped carrier tends to spread further. The cell has 160 sites, on r²SCAN's lattice from our DFT code, with the Γ point alone, a cutoff of 435 eV and the PAW files Li_sv_GW, Mg_pv and O. The starting structure and the spin came from an earlier search over sites, shapes and spins, in r²SCAN and HSE06 in our DFT code. HSE06 relaxed it at that spin, aiming at forces under 0.05 eV/Å. Each method was then made self-consistent at that one structure and spin, from HSE06's orbitals. The contact term includes VASP's perturbative term for the core's polarisation at O, which VASP finds with a GGA's potential in every method. It leaves out the frozen core's polarisation at Mg. The calculation is scalar-relativistic, with no spin–orbit coupling, and so has no g shift and no orbital term. It has no vibrations either. Nuclear spins, moments and abundances are from EasySpin's table, after Stone (IAEA INDC(NDS)-0658 and 0650).", "lab_check": "For nuclei other than transition-metal guests' own, the method passed its check against 73 measured couplings of 45 centres: HSE06's median error in a coupling's size was 7%, with 65 within 30%. DD-PBE0's was 7%, r²SCAN's 10% and PBEsol's 19%. HSE06's median error in 16 measured quadrupole couplings' sizes was 8%, and 58 of 71 centres had the point group of their source's model. Signs weren't checked, and many of the measured values were read from abstracts or from others' tables. Another 8 measured centres have no finished calculation. This centre was among the measured ones, and HSE06's error in size was +12% for the coupling of Li that it puts at 7.74 MHz.", "known_error": "In tests in HSE06 on a few centres, the largest coupling of the atom with the most spin changed by up to 7% in a cell twice as large (5 centres, in SiC, AlN, Si₃N₄ and HfO₂), by up to 3% with a higher cutoff and finer grids (9 centres), and by under 1% when relaxed further (10). In the first two of those tests, weaker couplings changed by up to 11% and 6%. All of those were at the Γ point. For five more centres in smaller cells of InGaZnO₄, In₂O₃ and ZnO, three of them at a mean-value point, the higher cutoff and finer grids changed none by over 4%. In narrower gaps the spin reaches further, and the errors are larger: for Se⁺ in Si, in PBEsol, 512 sites on a mesh changed the nearest Si's coupling by about 20%, and a weaker one by over a factor of two. Each PAW file was tested on a few small radicals or free ions, against all-electron X2C in PySCF in the same functional, with the coupling's operator by our own code. Each isotope below has VASP's error in a for the worst test with s-like spin, and for the worst with pure p or d spin, whose a comes from polarisation alone, where there was such a test. Those errors are percentages of the all-electron HSE06 value, and a positive one lies on the side away from zero. With p or d spin, much of r²SCAN's and PBEsol's difference from HSE06 in a is this error in the core's treatment, so b and the atoms' spins compare the functionals more fairly. The field gradients weren't tested in that way. Quadrupole couplings of B, Zn, Ga, Ge and In may be somewhat off. Searching 61 defects again, with three times the random moves, found a lower state at 7 of their 183 stable charges (4%).", "definitions": "Couplings are for H = S·A·I, with the state's whole spin S, and include the sign of the isotope's magnetic moment. The isotropic part a is the contact term. The axial part b is half of the dipolar principal value of largest size, so an axial tensor has a + 2b along its axis and a − b across it. At g = 2, 28.0 MHz splits a line by 1 mT. Vzz is the electric field gradient's principal value of largest size, and η is |Vxx − Vyy|/|Vzz|. In the methods other than HSE06, b and Vzz are from the principal values whose axes lie nearest to HSE06's. An atom's spin is the net spin, in electrons, of all the space that is nearer to it than to any other atom, so a vacancy's is shared among its neighbours. The parts by angular momentum are those within its PAW sphere, which misses much of a diffuse orbital and can take in some of a neighbour's. Places are in Å from the defect's middle. They and the axes are in the Cartesian frame of the primitive cell below. A small v is a vacancy.", "notes": ["DD-PBE0 gathers the spin more tightly, and has a force of 0.3 eV/Å at this structure. In a host that screens so weakly HSE06 can still spread a hole too far.", "The quadrupole coupling of Li may be somewhat too large. "], "structure_in_HSE06": {"in_words": "One Li lies on a 6-fold site of Mg, with 6 O at 1.97 to 2.30 Å.", "atoms_as_element_x_y_z_spin": ["Li 0.00 0.00 0.00 0.00", "O 1.97 0.00 0.00 0.00", "O -0.20 0.00 2.13 0.04", "O -0.20 2.14 0.00 0.04", "O -0.20 -2.14 0.00 0.04", "O -0.20 0.00 -2.14 0.04", "O -2.30 0.00 0.00 0.66", "Mg 1.89 0.00 2.08 0.00", "Mg 1.89 0.00 -2.08 0.00", "Mg 1.89 2.08 0.00 0.00", "Mg 1.89 -2.08 0.00 0.00", "Mg -0.19 -2.08 2.07 0.00", "Mg -0.19 2.08 2.07 0.00"]}, "spin_on_all_atoms_by_element": {"HSE06": {"Li": 0.0, "Mg": -0.03, "O": 1.03}, "DD-PBE0": {"Li": 0.0, "Mg": -0.02, "O": 1.02}, "r²SCAN": {"Li": 0.0, "Mg": -0.03, "O": 1.03}, "PBEsol": {"Li": 0.0, "Mg": -0.02, "O": 1.02}}, "isotopes": {"⁷Li": {"I": "3/2", "γ/2π_MHz/T": 16.548, "Q_barn": -0.04, "natural_abundance_percent": 92.41, "tests_on_radicals": {"with s-like spin": {"all_electron_a_in_HSE06_MHz": 385, "VASP's_error_percent": {"HSE06": -5, "r²SCAN": -7, "PBEsol": -4}}}}, "¹⁷O": {"I": "5/2", "γ/2π_MHz/T": -5.774, "Q_barn": -0.0256, "natural_abundance_percent": 0.038, "tests_on_radicals": {"with s-like spin": {"all_electron_a_in_HSE06_MHz": -275, "VASP's_error_percent": {"HSE06": 3, "r²SCAN": 15, "PBEsol": 6}}, "with pure p spin": {"all_electron_a_in_HSE06_MHz": -58.8, "VASP's_error_percent": {"HSE06": 5, "r²SCAN": 69, "PBEsol": 19}}, "VASP's_error_in_b_in_HSE06_percent": 2}}, "²⁵Mg": {"I": "5/2", "γ/2π_MHz/T": -2.608, "Q_barn": 0.199, "natural_abundance_percent": 10.0, "tests_on_radicals": {"with s-like spin": {"all_electron_a_in_HSE06_MHz": -177, "VASP's_error_percent": {"HSE06": 0, "r²SCAN": -6, "PBEsol": 0}}, "VASP's_error_in_b_in_HSE06_percent": 1}}}, "about_the_shells": "No symmetry was imposed on the runs. The approximate point group has those of the crystal's operations that keep the nearby atoms within 0.07 Å (0.2 Å in a flexible network, if its bonds match), and the main spins and their couplings within 15%, in HSE06 or on a mesh if one was run. Spins and tensors are averaged over it, since the supercell and its k-point often have less symmetry than the defect. Where they split like nuclei by more than that, the group found is too low. A shell is the nuclei of one element that lie about as far from the defect's middle and whose principal values match within about 5% of the largest, by symmetry or by chance. Its values are their mean, and its place, neighbours and axis are those of one of them. Only the defect's own atoms, those with the most spin and the most strongly coupled are given, and none that lies nearly as close to the defect's image in the next cell. The values are for one frozen structure, whose spin can be gathered on fewer atoms than ESR finds. A real centre that hops or tunnels between like distortions shows their average, and one on another of the host's sites may differ.", "approximate_point_group": "C4v", "shells": [{"nucleus": "⁷Li", "count": 1, "role": "the defect's own", "place_Å": "0.00 0.00 0.00", "from_the_nearest_atom_with_the_most_spin_Å": 2.3, "neighbours": "6 O at 1.97 to 2.30 Å", "spin_on_each_atom": {"HSE06": -0.002, "DD-PBE0": 0.0, "r²SCAN": -0.001, "PBEsol": 0.001}, "spin_in_its_sphere_in_HSE06": {"s": -0.001, "p": -0.001}, "isotropic_a_MHz": {"HSE06": -5.88, "DD-PBE0": -5.94, "PBEsol": -2.03}, "axial_b_MHz": {"HSE06": 1.86, "DD-PBE0": 2.28, "r²SCAN": 1.06, "PBEsol": 0.82}, "principal_values_in_HSE06_MHz": [-7.74, -7.74, -2.16], "axis_of_b_in_HSE06": "1.00 0.00 0.00", "quadrupole_coupling_eQVzz/h_MHz": {"HSE06": -0.03, "DD-PBE0": -0.06, "r²SCAN": 0.01, "PBEsol": 0.03}}, {"nucleus": "¹⁷O", "count": 1, "role": "the one with the most spin in HSE06", "place_Å": "-2.30 0.00 0.00", "neighbours": "5 Mg at 2.14 to 2.21 Å and 1 Li at 2.30 Å", "spin_on_each_atom": {"HSE06": 0.66, "DD-PBE0": 0.764, "r²SCAN": 0.423, "PBEsol": 0.325}, "spin_in_its_sphere_in_HSE06": {"s": 0.01, "p": 0.536}, "isotropic_a_MHz": {"HSE06": -37.6, "DD-PBE0": -44.6, "r²SCAN": -50.6, "PBEsol": -14.8}, "core's_part_of_a_in_HSE06_MHz": 84.5, "axial_b_MHz": {"HSE06": -100, "DD-PBE0": -115, "r²SCAN": -64.5, "PBEsol": -48.0}, "principal_values_in_HSE06_MHz": [-238, 62.7, 62.7], "axis_of_b_in_HSE06": "1.00 0.00 0.00", "quadrupole_coupling_eQVzz/h_MHz": {"HSE06": -13.1, "DD-PBE0": -15.2, "r²SCAN": -8.04, "PBEsol": -5.84}, "η_in_HSE06": 0.0}, {"nucleus": "¹⁷O", "count": 4, "place_Å": "-0.20 -2.14 0.00", "from_the_nearest_atom_with_the_most_spin_Å": 3.0, "neighbours": "5 Mg at 2.06 to 2.09 Å and 1 Li at 2.15 Å", "spin_on_each_atom": {"HSE06": 0.041, "DD-PBE0": 0.031, "r²SCAN": 0.048, "PBEsol": 0.045}, "spin_in_its_sphere_in_HSE06": {"s": 0.001, "p": 0.036}, "isotropic_a_MHz": {"HSE06": -3.2, "DD-PBE0": -3.59, "r²SCAN": -5.05, "PBEsol": -1.43}, "core's_part_of_a_in_HSE06_MHz": 5.78, "axial_b_MHz": {"HSE06": -7.01, "DD-PBE0": -5.53, "r²SCAN": -7.76, "PBEsol": -6.97}, "principal_values_in_HSE06_MHz": [-17.2, 3.82, 3.8], "axis_of_b_in_HSE06": "-0.66 0.75 0.00", "quadrupole_coupling_eQVzz/h_MHz": {"HSE06": -0.84, "DD-PBE0": -0.71, "r²SCAN": -0.93, "PBEsol": -0.88}, "η_in_HSE06": 0.26}, {"nucleus": "¹⁷O", "count": 4, "place_Å": "-4.38 -2.07 0.00", "from_the_nearest_atom_with_the_most_spin_Å": 2.94, "neighbours": "6 Mg at 2.08 to 2.14 Å", "spin_on_each_atom": {"HSE06": 0.034, "DD-PBE0": 0.028, "r²SCAN": 0.037, "PBEsol": 0.036}, "spin_in_its_sphere_in_HSE06": {"s": 0.001, "p": 0.03}, "isotropic_a_MHz": {"HSE06": -2.17, "DD-PBE0": -2.56, "r²SCAN": -3.91, "PBEsol": -1.07}, "core's_part_of_a_in_HSE06_MHz": 4.96, "axial_b_MHz": {"HSE06": -6.07, "DD-PBE0": -5.16, "r²SCAN": -6.26, "PBEsol": -5.69}, "principal_values_in_HSE06_MHz": [-14.3, 3.92, 3.89], "axis_of_b_in_HSE06": "0.77 0.64 0.00", "quadrupole_coupling_eQVzz/h_MHz": {"HSE06": -0.83, "DD-PBE0": -0.78, "r²SCAN": -0.74, "PBEsol": -0.66}, "η_in_HSE06": 0.44}, {"nucleus": "²⁵Mg", "count": 1, "place_Å": "-4.51 0.00 -0.01", "from_the_nearest_atom_with_the_most_spin_Å": 2.21, "neighbours": "6 O at 2.01 to 2.21 Å", "spin_on_each_atom": {"HSE06": 0.004, "DD-PBE0": 0.006, "r²SCAN": 0.002, "PBEsol": 0.003}, "spin_in_its_sphere_in_HSE06": {"s": -0.003, "d": 0.002}, "isotropic_a_MHz": {"HSE06": 6.26, "DD-PBE0": 6.29, "r²SCAN": 3.61, "PBEsol": 2.24}, "axial_b_MHz": {"HSE06": -0.64, "DD-PBE0": -0.8, "r²SCAN": -0.42, "PBEsol": -0.36}, "principal_values_in_HSE06_MHz": [6.9, 6.9, 4.97], "axis_of_b_in_HSE06": "1.00 0.00 0.00", "quadrupole_coupling_eQVzz/h_MHz": {"HSE06": 4.99, "DD-PBE0": 6.22, "r²SCAN": 2.71, "PBEsol": 1.71}, "η_in_HSE06": 0.0}, {"nucleus": "²⁵Mg", "count": 4, "place_Å": "-2.26 -2.14 0.00", "from_the_nearest_atom_with_the_most_spin_Å": 2.14, "neighbours": "6 O at 2.06 to 2.14 Å", "spin_on_each_atom": {"HSE06": -0.006, "DD-PBE0": -0.006, "r²SCAN": -0.004, "PBEsol": -0.003}, "spin_in_its_sphere_in_HSE06": {"s": -0.001, "p": -0.001, "d": -0.001}, "isotropic_a_MHz": {"HSE06": 2.21, "DD-PBE0": 2.13, "r²SCAN": 1.85, "PBEsol": 1.57}, "axial_b_MHz": {"HSE06": -0.19, "DD-PBE0": -0.23, "r²SCAN": -0.07, "PBEsol": -0.06}, "principal_values_in_HSE06_MHz": [2.4, 2.39, 1.84], "axis_of_b_in_HSE06": "-0.05 1.00 0.00", "quadrupole_coupling_eQVzz/h_MHz": {"HSE06": 2.88, "DD-PBE0": 3.61, "r²SCAN": 1.24, "PBEsol": 0.57}, "η_in_HSE06": 0.45}], "agreement_between_methods": {"about": "Each is against HSE06. The overlap is 1 − Σ|s − s′|/Σ(|s| + |s′|) over all atoms, and is 1 where their spins are the same. The counts and the mean are over the shells above that have a principal value of 5 MHz or more in HSE06, and the mean is of the changes' sizes, in the principal value whose axis lies nearest to that of HSE06's largest.", "DD-PBE0": {"overlap_of_the_atoms'_spins": 0.9, "shells_with_the_same_sign_of_a": "5 of 5", "same_strongest_shell": true, "mean_change_in_the_largest_principal_value_percent": 10}, "r²SCAN": {"overlap_of_the_atoms'_spins": 0.77, "shells_with_the_same_sign_of_a": "4 of 4", "same_strongest_shell": true, "mean_change_in_the_largest_principal_value_percent": 25}, "PBEsol": {"overlap_of_the_atoms'_spins": 0.68, "shells_with_the_same_sign_of_a": "5 of 5", "same_strongest_shell": true, "mean_change_in_the_largest_principal_value_percent": 41}}, "host_crystal": {"space_group": "Fm-3m", "primitive_cell_Å": ["2.1019 -2.1019 0.0000", "-2.1019 0.0000 -2.1019", "2.1019 2.1019 0.0000"], "supercell_matrix": [[1, 4, 5], [-1, -2, 3], [3, -2, -1]], "nearest_image_Å": 12.6}, "run_times": ["a rough start in PBEsol or PBEsol+U, an HSE06 relaxation, and the couplings in HSE06 and then in the three other methods, in VASP (160 atoms): 2,986 s on 16 vCPUs (Intel Xeon)."]}